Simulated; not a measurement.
{"formula": "InGa2As3", "space_group": "Cc", "property": "infrared spectrum", "method": {"name": "r²SCAN+rVV10, from the harmonic vibrations at Γ and the Born charges, with the response to a field in r²SCAN", "program": "dft", "known_error": "In our tests of r²SCAN on 200 measured infrared and Raman lines of 41 crystals, half of the frequencies were within 1.6% and nine in ten within 7%, soft ones worst, but no intensity was compared with a measurement."}, "notes": ["By symmetry, the optical modes are 16A′ + 17A″, seen in both Raman and infrared spectra.", "Only a few kinds of bond are examined in naming a mode's motion, so it may also stretch others.", "The lines are at their harmonic, transverse frequencies. Stability away from Γ wasn't calculated. Intensities are areas, averaged over directions and for a mole of the formula as it's written. A relative one has the largest as 100. Brackets give the direction of the field that is absorbed. Only the main shares of the kinetic energy are given."], "caution": "The crystal's structure or ground state is in some doubt; see the notes after the results.", "structure": {"cell": {"a": 7.085, "b": 12.295, "c": 7.073, "beta": 109.27}, "sites": [["In", "4a", 0, 0.086, 0], ["Ga", "4a", 0.0003, 0.417, -0.0001], ["Ga", "4a", 0.4992, 0.246, -0.0006], ["As", "4a", 0.364, 0.4071, 0.1102], ["As", "4a", 0.3675, 0.2399, 0.6302], ["As", "4a", 0.3918, 0.0817, 0.1321]], "relaxed_in": "r²SCAN+rVV10", "starting_structure": "a calculated one from the Alexandria database"}, "values": {"infrared_active_lines": 33, "strongest_line_cm-1": 255, "its_intensity_km_per_mol": 211, "total_intensity_km_per_mol": 1195, "highest_polar_longitudinal_frequency_cm-1": 279, "lines": [{"frequency_cm-1": 53, "symmetry": "A″ (∥ b)", "relative_intensity": 0, "raman_active": true, "kinetic_energy": "In 40%, As 40%, Ga 19%"}, {"frequency_cm-1": 53, "symmetry": "A′ (⊥ b)", "relative_intensity": 0, "raman_active": true, "kinetic_energy": "As 41%, In 35%, Ga 23%"}, {"frequency_cm-1": 66, "symmetry": "A″ (∥ b)", "relative_intensity": 0, "raman_active": true, "kinetic_energy": "In 41%, As 37%, Ga 22%"}, {"frequency_cm-1": 71, "symmetry": "A′ (⊥ b)", "relative_intensity": 0, "raman_active": true, "kinetic_energy": "As 39%, Ga 31%, In 30%"}, {"frequency_cm-1": 78, "symmetry": "A′ (⊥ b)", "relative_intensity": 0, "raman_active": true, "kinetic_energy": "Ga 38%, As 36%, In 26%"}, {"frequency_cm-1": 83, "symmetry": "A″ (∥ b)", "relative_intensity": 0, "raman_active": true, "kinetic_energy": "Ga 47%, As 38%, In 16%"}, {"frequency_cm-1": 94, "symmetry": "A″ (∥ b)", "relative_intensity": 0, "raman_active": true, "kinetic_energy": "In 34%, As 33%, Ga 33%"}, {"frequency_cm-1": 97, "symmetry": "A′ (⊥ b)", "relative_intensity": 0, "raman_active": true, "kinetic_energy": "Ga 38%, As 35%, In 26%"}, {"frequency_cm-1": 104, "symmetry": "A′ (⊥ b)", "relative_intensity": 0, "raman_active": true, "kinetic_energy": "Ga 50%, As 37%"}, {"frequency_cm-1": 106, "symmetry": "A″ (∥ b)", "relative_intensity": 0, "raman_active": true, "kinetic_energy": "Ga 51%, As 37%"}, {"frequency_cm-1": 170, "symmetry": "A′ (⊥ b)", "relative_intensity": 2, "raman_active": true, "kinetic_energy": "As 39%, Ga 37%, In 24%"}, {"frequency_cm-1": 174, "symmetry": "A″ (∥ b)", "relative_intensity": 1, "raman_active": true, "kinetic_energy": "Ga 39%, In 32%, As 29%"}, {"frequency_cm-1": 177, "symmetry": "A″ (∥ b)", "relative_intensity": 0, "raman_active": true, "kinetic_energy": "Ga 50%, As 35%, In 15%"}, {"frequency_cm-1": 180, "symmetry": "A′ (⊥ b)", "relative_intensity": 0, "raman_active": true, "kinetic_energy": "Ga 48%, As 34%, In 18%"}, {"frequency_cm-1": 189, "symmetry": "A″ (∥ b)", "relative_intensity": 0, "raman_active": true, "kinetic_energy": "As 66%, Ga 21%", "motion": "stretches In–As"}, {"frequency_cm-1": 201, "symmetry": "A′ (⊥ b)", "relative_intensity": 2, "raman_active": true, "kinetic_energy": "As 72%, In 17%", "motion": "stretches In–As"}, {"frequency_cm-1": 202, "symmetry": "A″ (∥ b)", "relative_intensity": 4, "raman_active": true, "kinetic_energy": "As 52%, Ga 36%"}, {"frequency_cm-1": 208, "symmetry": "A″ (∥ b)", "relative_intensity": 0, "raman_active": true, "kinetic_energy": "As 71%, Ga 17%"}, {"frequency_cm-1": 211, "symmetry": "A′ (⊥ b)", "relative_intensity": 5, "raman_active": true, "kinetic_energy": "As 76%"}, {"frequency_cm-1": 223, "symmetry": "A″ (∥ b)", "relative_intensity": 4, "raman_active": true, "kinetic_energy": "As 77%, In 19%", "motion": "stretches In–As"}, {"frequency_cm-1": 226, "symmetry": "A′ (⊥ b)", "relative_intensity": 33, "raman_active": true, "kinetic_energy": "As 67%, In 31%", "motion": "stretches In–As"}, {"frequency_cm-1": 231, "symmetry": "A″ (∥ b)", "relative_intensity": 7, "raman_active": true, "kinetic_energy": "As 52%, Ga 41%", "motion": "stretches Ga–As and In–As"}, {"frequency_cm-1": 234, "symmetry": "A″ (∥ b)", "relative_intensity": 21, "raman_active": true, "kinetic_energy": "As 58%, Ga 28%", "motion": "stretches In–As and Ga–As"}, {"frequency_cm-1": 240, "symmetry": "A′ (⊥ b)", "relative_intensity": 58, "raman_active": true, "kinetic_energy": "As 57%, Ga 32%", "motion": "stretches Ga–As and In–As"}, {"frequency_cm-1": 243, "symmetry": "A′ (⊥ b)", "relative_intensity": 1, "raman_active": true, "kinetic_energy": "As 56%, Ga 42%", "motion": "stretches Ga–As"}, {"frequency_cm-1": 248, "symmetry": "A″ (∥ b)", "relative_intensity": 16, "raman_active": true, "kinetic_energy": "As 58%, Ga 37%", "motion": "stretches Ga–As"}, {"frequency_cm-1": 249, "symmetry": "A′ (⊥ b)", "relative_intensity": 79, "raman_active": true, "kinetic_energy": "As 51%, Ga 45%", "motion": "stretches Ga–As"}, {"frequency_cm-1": 250, "symmetry": "A″ (∥ b)", "relative_intensity": 42, "raman_active": true, "kinetic_energy": "As 57%, Ga 41%", "motion": "stretches Ga–As"}, {"frequency_cm-1": 255, "symmetry": "A′ (⊥ b)", "relative_intensity": 100, "raman_active": true, "kinetic_energy": "As 52%, Ga 47%", "motion": "stretches Ga–As"}, {"frequency_cm-1": 258, "symmetry": "A″ (∥ b)", "relative_intensity": 48, "raman_active": true, "kinetic_energy": "As 57%, Ga 43%", "motion": "stretches Ga–As"}, {"frequency_cm-1": 258, "symmetry": "A′ (⊥ b)", "relative_intensity": 19, "raman_active": true, "kinetic_energy": "As 58%, Ga 41%", "motion": "stretches Ga–As"}, {"frequency_cm-1": 265, "symmetry": "A″ (∥ b)", "relative_intensity": 43, "raman_active": true, "kinetic_energy": "As 57%, Ga 43%", "motion": "stretches Ga–As"}, {"frequency_cm-1": 265, "symmetry": "A′ (⊥ b)", "relative_intensity": 75, "raman_active": true, "kinetic_energy": "As 57%, Ga 43%", "motion": "stretches Ga–As"}]}, "ground_state": {"method": "r²SCAN+rVV10", "program": "dft", "energy_above_hull_meV_per_atom": 11, "magnetic_order": "none"}, "notes_on_the_results": {"notes": ["The Born charges, as means over directions and each element's atoms, are 2.45 for In, 2.23 for Ga and −2.30 for As.", "The remaining notes are on the crystal's structure and ground state.", "At its size, the gap in r²SCAN+rVV10 is typically 20 to 40% too narrow, by our tests, and can be under half the real one."]}, "run_times": {"this_property": ["r²SCAN+rVV10 finite-difference Γ-point phonons with their ground state (12 atoms, 135 k-points): 7.6 min on 16 vCPUs (AMD EPYC).", "r²SCAN DFPT permittivity and Born charges with their ground state (12 atoms, 135 k-points, further k-points of its own for the field's response): 2.9 min on 16 vCPUs (AMD EPYC).", "Together these used 2.8 vCPU-hours."]}}